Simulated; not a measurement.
{"formula": "MgIn2O4", "space_group": "P4_122", "property": "surface energy and band edges", "of": {"face": "(2 1 0)", "termination": "half a plane of Mg2O4, with MgIn3O4 at 0.72 Å beneath it as cut"}, "method": {"name": "r²SCAN on a slab, with HSE06 for the band edges that are marked so", "program": "dft", "known_error": "In our tests on ten faces, ionisation energies were on average 0.4 eV off in HSE06 and 0.8 in r²SCAN, and up to 1.1 and 1.7 too low (MgO), and seven faces' affinities 0.3 and 0.4 eV off on average, and up to 0.9 and 1.2; the surface energy is untested."}, "notes": ["The band edges are the crystal's own, and leave out the face's states in the gap.", "The cut leaves half of one plane on each side, and a face that ends in a whole plane can have very different values.", "The cut breaks 9.6 In–O (2.06 to 2.19 Å) and 8.0 Mg–O (2.08 to 2.14 Å) bonds per nm², for the two new faces together.", "The slab is bare and stoichiometric. A learned potential (PET-OMat) chose its cut and starting positions, from which r²SCAN relaxed it, with its middle held. A reconstruction may have been missed.", "The remaining notes are on the crystal's structure and ground state.", "The gap of an oxide of Zn, Cd, In or tetravalent Sn in r²SCAN is often half the real one."], "caution": "Some of these results are doubtful; see the notes after them.", "values": {"surface_energy_J_per_m2": 1.51, "ionisation_energy_eV": 6.77, "electron_affinity_eV": 4.67, "ionisation_energy_hse06_eV": 7.45, "electron_affinity_hse06_eV": 4.4, "gap_at_face_eV": 1.46, "filled_surface_states_above_valence_top_eV": 0.63, "tensile_surface_stress_averaged_over_directions_N_per_m": 0.8, "outer_atoms_move_out_from_slab_middle_A": {"Mg": -0.3, "O": {"least": -0.04, "greatest": 0.12}}}, "structure": {"cell": {"a": 6.278, "c": 8.883}, "sites": [["Mg", "4a", 0, 0.2371, 0], ["In", "4b", 0.5, 0.2374, 0], ["In", "4c", 0.2485, 0.2485, 0.375], ["O", "8d", 0.0137, 0.2434, 0.7644], ["O", "8d", 0.2447, 0.4752, 0.9946]], "relaxed_in": "r²SCAN", "starting_structure": "a calculated one from the Open Quantum Materials Database", "slab": {"atoms": 168, "thickness_A": 16.8, "surface_cell": {"a": 8.88, "b": 14.04, "gamma": 90.0}}}, "ground_state": {"method": "r²SCAN", "program": "dft", "energy_above_hull_meV_per_atom": 27, "magnetic_order": "none"}, "notes_on_the_results": {"notes": ["Relaxing forms new In–O bonds of 2.21 Å in place of severed ones.", "It moves O atoms by up to 1.4 Å, so the values are of a face that has rearranged, and may no longer end as it was cut.", "Another cut of this face gives 1.42 J/m²."]}, "run_times": {"this_property": ["The learned potential PET-OMat, first guess at the structure, which DFT may not use (28 atoms): 8 s on 4 vCPUs (Intel Xeon).", "The learned potential PET-OMat, screening and relaxations of candidate slabs, 4 runs: from 3.4 min (at most 200 atoms, 1 face) to 9.5 min (at most 128 atoms, 11 faces) on 16 vCPUs (AMD EPYC), summing to 25 min.", "r²SCAN relaxation in a fixed cell, 8 runs (cell with vacuum): from 22 s (56 atoms, 6 k-points, 5 steps) to 1.9 min (168 atoms, 4 k-points, 5 steps) on 16 vCPUs (AMD EPYC), summing to 9.5 min.", "r²SCAN single point, 12 runs: from 15 s (28 atoms, 54 k-points) to 2.2 min (168 atoms, 6 k-points, cell with vacuum) on 16 vCPUs (AMD EPYC), summing to 11 min.", "r²SCAN single point, 3 runs: from 18 s (28 atoms, 48 k-points) to 39 s (56 atoms, 4 k-points, cell with vacuum) on 4 vCPUs (AMD EPYC), summing to 86 s.", "r²SCAN single point with band energies, 4 runs (cell with vacuum): from 80 s (84 atoms, 12 k-points, bands at 16 k-points) to 5.1 min (168 atoms, 9 k-points, bands at 16 k-points) on 16 vCPUs (AMD EPYC), summing to 16 min.", "r²SCAN single point with band energies (28 atoms, 32 k-points, bands at 1 k-point): 17 s on 4 vCPUs (AMD EPYC).", "HSE06 single point (28 atoms, 32 k-points): 32 s on 16 vCPUs (AMD EPYC).", "HSE06 single point, 4 runs (cell with vacuum): from 58 s (56 atoms, 4 k-points) to 3.6 min (112 atoms, 4 k-points) on 16 vCPUs (AMD EPYC), summing to 8.6 min.", "Together these used 19 vCPU-hours.", "These runs were for 4 cuts of its faces together."]}}